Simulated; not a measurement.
{"formula": "HfMn3P2", "space_group": "C2/m", "property": "plasma frequency and Fermi velocity", "method": {"name": "r²SCAN", "program": "The DFT code and BoltzTraP2 26.3.1", "known_error": "In our tests on 28 metals, its plasma frequencies missed the measured ones by 13% in the median and were mostly too high, most of all in the magnets Fe and FeSn, at 1.7 and 2.6 times the measured."}, "notes": ["BoltzTraP2 interpolated the bands from 1828 irreducible k-points. The sums over the Fermi surface are at 300 K, without spin–orbit coupling. The plasma frequency is Drude's, unscreened. All electrons are taken to have one mean free path λ, which isn't calculated. Correlations that make electrons heavier are left out.", "These are the figures of the magnetic order that is given, and can change much with that order.", "The remaining notes are on the crystal's structure and ground state.", "r²SCAN can give a metal moments that are too large, or that the real one lacks, and can choose the wrong order."], "values": {"plasma_frequency_eV": 2.08, "rms_fermi_velocity_1e5_m_per_s": 2.22, "resistivity_times_mean_free_path_1e-16_ohm_m2": 28.1, "lowest_plasma_frequency_eV": 1.82, "highest_plasma_frequency_eV": 2.49, "resistivity_times_mean_free_path_along_best_axis_1e-16_ohm_m2": 20.4, "resistivity_times_mean_free_path_along_worst_axis_1e-16_ohm_m2": 34.6, "spin_polarisation_of_current_percent": -7}, "structure": {"cell": {"a": 15.33, "b": 3.517, "c": 9.301, "beta": 106.67}, "sites": [["Hf", "2a", 0, 0, 0], ["Hf", "4i", 0.151, 0, 0.6979], ["Mn", "2d", 0, 0.5, 0.5], ["Mn", "4i", 0.0444, 0, 0.3458], ["Mn", "4i", 0.2143, 0, 0.3996], ["Mn", "4i", 0.321, 0, 0.0309], ["Mn", "4i", 0.3809, 0, 0.7897], ["P", "4i", 0.2033, 0, 0.1478], ["P", "4i", 0.3599, 0, 0.528], ["P", "4i", 0.4583, 0, 0.2079]], "relaxed_in": "r²SCAN", "starting_structure": "a calculated one from the Alexandria database"}, "ground_state": {"method": "r²SCAN", "program": "dft", "energy_above_hull_meV_per_atom": 85, "magnetic_order": "ferrimagnetic"}, "notes_on_the_results": {"notes": ["The plasma frequency is 2.49 eV at 19° from a, 1.88 at 19° from the normal to the ab plane and 1.82 along b, with a root mean square of 2.08.", "The resistivity times λ is 20.4 × 10⁻¹⁶ Ω m² at 19° from a, 34.5 along b and 34.6 at 19° from the normal to the ab plane, with a harmonic mean of 28.1.", "The mean plasma frequency is 1.42 eV for the majority spin and 1.52 eV for the minority spin, which add in squares. In these sums the two spins have 0.30 and 0.15 states per eV and atom, with root-mean-square velocities of 1.86 and 2.78 × 10⁵ m/s. With one relaxation time, the current's spin polarisation is 7%, in favour of the minority spin."]}, "run_times": {"this_property": ["r²SCAN single point with band energies, 12 runs (18 atoms, 432 k-points, spin-polarised): from 58 s (bands at 366 k-points) to 2.5 min (bands at 320 k-points) on 16 vCPUs (Intel Xeon), summing to 22 min.", "BoltzTraP2, band interpolation and Boltzmann transport, 4 runs (18 atoms, 14 bands): from 3 s (104 irreducible k-points) to 17 s (1,828 irreducible k-points) on 4 vCPUs (Intel Xeon), summing to 29 s.", "Together these used 6.0 vCPU-hours."]}}